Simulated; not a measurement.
{"formula": "Sc2NiPt", "space_group": "Amm2", "property": "plasma frequency and Fermi velocity", "method": {"name": "r²SCAN", "program": "The DFT code and BoltzTraP2 26.3.1", "known_error": "In our tests on 28 metals, its plasma frequencies missed the measured ones by 13% in the median and were mostly too high, most of all in the magnets Fe and FeSn, at 1.7 and 2.6 times the measured."}, "notes": ["BoltzTraP2 interpolated the bands from 1224 irreducible k-points. The sums over the Fermi surface are at 300 K, without spin–orbit coupling. The plasma frequency is Drude's, unscreened. All electrons are taken to have one mean free path λ, which isn't calculated. Correlations that make electrons heavier are left out."], "caution": "The crystal's structure or ground state is in some doubt; see the notes after the results.", "structure": {"cell": {"a": 4.234, "b": 3.448, "c": 9.658}, "sites": [["Sc", "2a", 0, 0, 0], ["Sc", "2b", 0.5, 0, 0.2824], ["Ni", "2a", 0, 0, 0.7245], ["Pt", "2b", 0.5, 0, 0.5621]], "relaxed_in": "r²SCAN", "starting_structure": "a calculated one from the Alexandria database"}, "values": {"plasma_frequency_eV": 4.57, "rms_fermi_velocity_1e5_m_per_s": 4.36, "resistivity_times_mean_free_path_1e-16_ohm_m2": 10.8, "lowest_plasma_frequency_eV": 3.3, "highest_plasma_frequency_eV": 5.44, "resistivity_times_mean_free_path_along_best_axis_1e-16_ohm_m2": 8.29, "resistivity_times_mean_free_path_along_worst_axis_1e-16_ohm_m2": 21.0}, "ground_state": {"method": "r²SCAN", "program": "dft", "energy_above_hull_meV_per_atom": 41, "magnetic_order": "none"}, "notes_on_the_results": {"notes": ["The plasma frequency is 5.44 eV along a, 4.70 along b and 3.30 along c, with a root mean square of 4.57. On their own k-mesh, these sums have 0.74 states per eV and atom at the Fermi level.", "The resistivity times λ is 8.29 × 10⁻¹⁶ Ω m² along a, 9.22 along b and 21.0 along c, with a harmonic mean of 10.8.", "The remaining notes are on the crystal's structure and ground state.", "Another structure of this formula, one from the Materials Project in space group Fm-3m, lies 40 meV per atom below the crystal."]}, "run_times": {"this_property": ["r²SCAN single point with band energies, 4 runs (4 atoms, 576 k-points): from 15 s (bands at 192 k-points) to 46 s (bands at 320 k-points) on 4 vCPUs (Intel Xeon), summing to 2.1 min.", "r²SCAN single point with band energies (4 atoms, 576 k-points, bands at 1,224 k-points): 12 s on 16 vCPUs (Intel Xeon).", "BoltzTraP2, band interpolation and Boltzmann transport, 3 runs (4 atoms, 3 bands): from 3 s (192 irreducible k-points) to 7 s (1,224 irreducible k-points) on 4 vCPUs (AMD EPYC), summing to 14 s.", "Together these used 13 vCPU-minutes."]}}